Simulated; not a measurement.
{"formula": "La6Ir3Au", "space_group": "P2_1/m", "property": "Mössbauer parameters", "of": {"nucleus": "197Au"}, "method": {"name": "r²SCAN", "program": "dft", "known_error": "Those of linear gold(I) were 11 to 38% too small, and those of square-planar gold(III) up to 1.9 mm/s off, most of all where the measured one is near zero."}, "notes": ["Spin–orbit coupling is left out, which can move the gradients at and beside Ir and Au. In our tests it moved some heavy elements' by next to nothing, and Bi's in Bi₂Se₃ by over half.", "The line was fitted to shifts from −1.47 to +2.45 mm/s, so one outside that range may be further off."], "structure": {"cell": {"a": 12.143, "b": 4.26, "c": 12.304, "beta": 109.8}, "sites": [["La", "2e", 0.0474, 0.25, 0.3787], ["La", "2e", 0.2371, 0.25, 0.7831], ["La", "2e", 0.4068, 0.25, 0.5685], ["La", "2e", 0.4455, 0.25, 0.1043], ["La", "2e", 0.7369, 0.25, 0.7331], ["La", "2e", 0.9044, 0.25, 0.0513], ["Ir", "2e", 0.4221, 0.25, 0.3393], ["Ir", "2e", 0.6692, 0.25, 0.051], ["Ir", "2e", 0.9964, 0.25, 0.7941], ["Au", "2e", 0.8034, 0.25, 0.4349]], "relaxed_in": "r²SCAN", "starting_structure": "a calculated one from the Alexandria database"}, "values": {"sites": {"Au": {"isomer_shift_mm_per_s": null, "quadrupole_splitting_mm_per_s": -1.32, "Vzz_1e21_V_per_m2": -11.7, "asymmetry": 0.64, "Vzz_axis": "at 78° to its shortest bond (to La)"}}}, "ground_state": {"method": "r²SCAN", "program": "dft", "energy_above_hull_meV_per_atom": 2, "magnetic_order": "none"}, "notes_on_the_results": {"notes": ["The parameters are for atoms at rest. Velocities are for the γ ray of 77.3 keV. The splitting has the sign of eQVzz, for the ground level's tabulated quadrupole moment Q of +547 mb (Stone, IAEA, INDC(NDS)-0833, 2021).", "At Au the isomer shift comes out as +7.58 mm/s.", "At Au, a coarser mesh of k-points changes the quadrupole splitting by 0.07 mm/s.", "By Löwdin's projections in the DFT code, Au's d orbitals hold 9.64 electrons, and dxy + dx²−y² − (dxz + dyz)/2 − dz² is +0.01, with z along the axis of Vzz. These counts move charge from anions to cations, so they compare only between sites with like neighbours, and to about 0.03 electron. A positive imbalance makes Vzz more positive, but uneven p orbitals, which aren't counted, often outweigh it.", "The isomer shift is against a source in Pt, from the density at the nucleus by a straight line that is fitted to the measured shifts of 12 sites. It misses those by nearly a fifth of their range, so the shift isn't given as a value."]}, "run_times": {"this_property": ["r²SCAN single point with electric field gradients (20 atoms, 360 k-points): 70 s on 16 vCPUs (Intel Xeon).", "r²SCAN single point with electric field gradients on a coarser k-mesh as a check (20 atoms, 144 k-points): 2.5 min on 4 vCPUs (Intel Xeon).", "r²SCAN single point (20 atoms, 144 k-points): 59 s on 16 vCPUs (AMD EPYC).", "Together these used 45 vCPU-minutes."]}}